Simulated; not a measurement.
{"formula": "NbCo4Al5", "space_group": "P4/mmm", "property": "electric field gradients and quadrupole couplings", "method": {"name": "r²SCAN", "program": "dft", "known_error": "In our tests on 74 crystals, none a known magnet or with a U, 83 quadrupole couplings lay typically 10% from the measured ones, but small ones can be far off, and in four salts with nearly degenerate d orbitals Fe's Mössbauer splittings were mostly 1.6 to 3 times too large."}, "notes": ["The gradients are for atoms at rest. Vzz is the tensor's principal value of largest size. A coupling is the size of eQVzz/h, for the isotope's tabulated quadrupole moment Q (Stone, IAEA, INDC(NDS)-0833, 2021). A site's number counts its element's sites in the structure's order.", "The gradients are those of the magnetic state, whose order, uneven filling of the orbitals or slight distortion can give a site a gradient or an asymmetry that the structure's symmetry forbids. Where it makes a site's atoms differ, the largest is given. An NQR line leaves out the hyperfine field of that order, which would split it.", "The remaining notes are on the crystal's structure and ground state.", "r²SCAN puts the magnetic metals Cr, Fe and Co too low in energy beside many of their compounds, so one that has been made can seem unstable, most of all where that element is among its competing phases.", "r²SCAN can give a metal moments that are too large, or that the real one lacks, and can choose the wrong order."], "caution": "Some of these results are doubtful; see the notes after them.", "structure": {"cell": {"a": 2.842, "c": 15.365}, "sites": [["Nb", "1a", 0, 0, 0], ["Co", "2g", 0, 0, 0.2228], ["Co", "2g", 0, 0, 0.4079], ["Al", "1d", 0.5, 0.5, 0.5], ["Al", "2h", 0.5, 0.5, 0.1329], ["Al", "2h", 0.5, 0.5, 0.3159]], "relaxed_in": "r²SCAN", "starting_structure": "a calculated one from the Alexandria database"}, "values": {"sites": {"Nb": {"Vzz_1e21_V_per_m2": 5.63, "asymmetry": 0.03, "isotope": "93Nb", "quadrupole_coupling_size_MHz": 43.6, "highest_NQR_line_MHz": 7.27}, "Co1": {"Vzz_1e21_V_per_m2": 1.6, "asymmetry": 0.44, "isotope": "59Co", "quadrupole_coupling_size_MHz": 16.3, "highest_NQR_line_MHz": 3.42}, "Co2": {"Vzz_1e21_V_per_m2": -0.48, "asymmetry": 0.1, "isotope": "59Co", "quadrupole_coupling_size_MHz": 4.89, "highest_NQR_line_MHz": 1.05}, "Al1": {"Vzz_1e21_V_per_m2": 0.15, "asymmetry": 0.23, "Vzz_axis": "at right angles to c", "isotope": "27Al", "quadrupole_coupling_size_MHz": 0.54, "highest_NQR_line_MHz": 0.16}, "Al2": {"Vzz_1e21_V_per_m2": -0.99, "asymmetry": 0.03, "Vzz_axis": "along c", "isotope": "27Al", "quadrupole_coupling_size_MHz": 3.52, "highest_NQR_line_MHz": 1.06}, "Al3": {"Vzz_1e21_V_per_m2": 0.17, "asymmetry": 0.03, "Vzz_axis": "at right angles to c", "isotope": "27Al", "quadrupole_coupling_size_MHz": 0.593, "highest_NQR_line_MHz": 0.178}}}, "ground_state": {"method": "r²SCAN", "program": "dft", "energy_above_hull_meV_per_atom": 16, "magnetic_order": "antiferromagnetic"}, "notes_on_the_results": {"notes": ["By Löwdin's projections, Al1's p orbital along the axis of Vzz holds 0.79 electrons, and the two across it 0.81 each on average; Al2's p orbital along the axis of Vzz holds 0.82 electrons, and the two across it 0.76 each on average; Al3's p orbital along the axis of Vzz holds 0.79 electrons, and the two across it 0.81 each on average. These counts move charge from anions to cations, so they compare only between sites with like neighbours, and to about 0.03 electron. In our tests an imbalance of under 0.2 electron followed the gradient poorly.", "At Nb, Co1 and Co2, a coarser mesh of k-points may change the gradient by up to a quarter, or by 0.04 × 10²¹ V/m² where it is small.", "The remaining notes are on the crystal's structure and ground state.", "In its magnetic order, a distortion strains the crystal by up to 0.8%, which is averaged out in the structure that is given."]}, "run_times": {"this_property": ["r²SCAN single point with electric field gradients, 2 runs (20 atoms, spin-polarised): 88 s (360 k-points) and 1.9 min (880 k-points) on 16 vCPUs (AMD EPYC).", "r²SCAN single point (20 atoms, 392 k-points, spin-polarised): 98 s on 16 vCPUs (AMD EPYC).", "Together these used 81 vCPU-minutes."]}}